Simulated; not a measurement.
{"formula": "C4H20MnN2O10S2", "space_group": "P-1", "property": "magnetocrystalline anisotropy and orbital moments", "method": {"name": "r²SCAN with spin–orbit coupling, in the projected form, by second variation", "program": "dft", "known_error": "On insulators with first-row d³ or high-spin d⁵ ions in our tests, it missed the measured anisotropy by up to 0.35 meV per magnetic atom. On eight of those in the DFT code, second variation missed by up to 0.13 meV, which was half of that crystal's measured value, and gave the wrong sign for one with a tiny anisotropy. r²SCAN has no unique form for spins that can tilt. On 60 random magnets with small cells, in the DFT code but with older PAW data and coarser k-meshes, the spin–orbit part in its multicollinear form, which we trust less, differed from the projected form's by a median of 21%, and had the other sign for 6. In the projected form, second variation came within 10% of self-consistent runs for 56 of the 58 of those that had both."}, "notes": ["In the calculated order, spins are opposed in all of the Mn–Mn pairs at 5.41 Å and in none at 6.61 Å. The real crystal's pattern can be another.", "Spin–orbit coupling is added to the collinear state by second variation. In r²SCAN the spin moments within atomic spheres are Mn ±4.27 μB. This calculation leaves out the U, so its moments and gap differ from the ground state's. Without spin–orbit coupling, and on a rough k-mesh, the gap is about 4.1 eV.", "The anisotropy is for 0 K, and includes the dipolar energy.", "The remaining notes are on the crystal's structure and ground state.", "In our tests on oxides of divalent Mn or Ni, the gap in r²SCAN with a U was mostly too narrow, by up to 1.8 eV.", "r²SCAN+U+rVV10 can choose the wrong magnetic order, or give one to a crystal that really has none."], "structure": {"cell": {"a": 5.413, "b": 6.613, "c": 9.799, "alpha": 106.69, "beta": 96.28, "gamma": 100.02}, "sites": [["N", "2i", 0.0968, 0.9025, 0.3734], ["H", "2i", 0.0165, 0.3871, 0.5798], ["H", "2i", 0.0588, 0.1279, 0.7097], ["H", "2i", 0.1019, 0.6489, 0.8029], ["H", "2i", 0.1693, 0.4544, 0.1652], ["H", "2i", 0.2149, 0.8146, 0.5558], ["H", "2i", 0.2006, 0.2166, 0.3611], ["H", "2i", 0.2403, 0.8447, 0.3199], ["H", "2i", 0.3465, 0.1773, 0.5213], ["H", "2i", 0.4383, 0.5222, 0.7478], ["H", "2i", 0.467, 0.7713, 0.7767], ["Mn", "1a", 0, 0, 0], ["C", "2i", 0.0407, 0.785, 0.4787], ["C", "2i", 0.17, 0.1403, 0.4445], ["O", "2i", 0.0509, 0.3188, 0.1551], ["O", "2i", 0.2376, 0.1131, 0.857], ["O", "2i", 0.3423, 0.9726, 0.129], ["O", "2i", 0.3565, 0.6299, 0.7213], ["O", "2i", 0.4217, 0.688, 0.2248], ["S", "2i", 0.4767, 0.7813, 0.1004]], "relaxed_in": "r²SCAN+U+rVV10 (U = 1.7 eV on Mn)", "starting_structure": "a measured one from the Crystallography Open Database"}, "values": {"anisotropy_constant_MJ_per_m3": 0.0079, "anisotropy_energy_meV_per_magnetic_atom": 0.016, "easy_axis": "[0.27 1 0.35]", "hard_axis": "[1 0.04 −0.08]", "direction_is_clear_of_the_known_error": false}, "ground_state": {"method": "r²SCAN+U+rVV10", "program": "dft", "energy_above_hull_meV_per_atom": 105, "magnetic_order": "antiferromagnetic"}, "notes_on_the_results": {"notes": ["The easiest direction comes out as [0.27 1 0.35]. Spins along [0.43 −0.36 1] cost 0.0160 meV per magnetic atom more, and along [1 0.04 −0.08], the hardest, 0.0281. The barrier between the first two is K = 0.0079 MJ/m³. K is less than semilocal functionals usually miss by in an insulator, so which direction is easier isn't settled.", "In meV per magnetic atom, the energy along [0.43 −0.36 1] less that along [0.27 1 0.35] is made of +0.0115 from spin–orbit coupling in second variation and +0.0045 from the dipolar fields between the atoms (without a sample's shape). Half the change in each element's spin–orbit energy is N +0.0000, H +0.0000, Mn +0.0102, C +0.0000, O +0.0024, S −0.0010. That splits what two elements cause together equally between them, and would add up to the first part if second order were exact.", "Orbital moments projected on orthogonalised (Löwdin) atomic orbitals are all under 0.002 μB.", "The dipolar part is summed over the spin density of the run without spin–orbit coupling. It leaves out each atom's field on itself, taking an atom to be all the points that lie nearest to it. With touching spheres as the atoms, it would be +0.0035 meV per magnetic atom, in place of +0.0045.", "In its projected form, r²SCAN sees the spin density only along the direction that is being tested, so a tilt of the spins away from that direction has no exchange field.", "The finest k-mesh has 128 points, with a smearing of 0.05 eV. The directions are compared by their free energies at that smearing. The PAW data and the cutoff, of 594 eV, are the defaults of the DFT code."]}, "run_times": {"this_property": ["r²SCAN single point (78 atoms, 16 k-points, spin-polarised): 36 s on 8 vCPUs (Intel Xeon).", "NumPy and SciPy, dipolar sum over the spin density: 67 s on 8 vCPUs (Intel Xeon).", "r²SCAN single point with force-theorem magnetic anisotropy, continued from the converged state, 2 runs (78 atoms, 16 k-points, spin-polarised): 2.8 min and 7.7 min (128-point k-mesh for the non-self-consistent bands) on 8 vCPUs (Intel Xeon).", "Together these used 98 vCPU-minutes."]}}